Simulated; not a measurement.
{"formula": "Li5TlO4", "space_group": "P4_2/nmc", "property": "Bader charges", "method": {"name": "r²SCAN, with Bader's analysis of the density", "program": "our DFT code", "known_error": "In our tests on over 100 crystals, our DFT code's and VASP's mean charges of an element differed by 0.01 e in the median, and by about 0.3 e at most, in perchlorates, where our DFT code's match a calculation with all the electrons."}, "notes": ["Sites are numbered by element in the order of the structure's list, and are given only where an element's atoms differ by 0.05 e or more.", "A Bader charge is not an oxidation state: in a salt it's usually smaller, and in an alloy it also counts how the atoms share the space.", "Our own script averages the atoms' charges, and gives any maximum of the density on a bond between two like atoms of a non-metal or metalloid to those atoms.", "The values leave out spin–orbit coupling.", "The remaining notes are on the crystal's structure and ground state.", "The gap in r²SCAN is typically 20 to 30% too narrow, by our tests."], "structure": {"origin_choice": 2, "cell": {"a": 13.197, "c": 4.707}, "sites": [["Li", "2a", 0.75, 0.25, 0.75], ["Li", "2b", 0.75, 0.25, 0.25], ["Li", "4d", 0.25, 0.25, 0.1543], ["Li", "8f", -0.0113, 0.0113, 0.25], ["Li", "8f", 0.1204, 0.8796, 0.25], ["Li", "16h", 0.11, 0.1413, 0.6849], ["Tl", "8g", 0.25, 0.5231, 0.7113], ["O", "8g", 0.25, 0.1338, 0.9117], ["O", "8g", 0.25, 0.6359, 0.0238], ["O", "16h", 0.0101, 0.1143, 0.9699]], "relaxed_in": "r²SCAN", "starting_structure": "a measured one from the Crystallography Open Database"}, "values": {"mean_charges_e": {"Li": 0.88, "Tl": 1.38, "O": -1.45}, "charges_of_unlike_sites_e": {"O1": -1.54, "O2": -1.35, "O3": -1.45}, "mean_basin_volumes_Å3": {"Li": 2.9, "Tl": 19.7, "O": 17.0}}, "ground_state": {"method": "r²SCAN", "program": "our DFT code", "energy_above_hull_meV_per_atom": 0, "magnetic_order": "none"}, "run_times": {"this_property": ["Our DFT code, r²SCAN single point with Bader charges (80 atoms, 72 k-points): 34 s on 16 vCPUs (AMD EPYC)."]}}